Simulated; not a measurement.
{"formula": "BaMnRuO6", "space_group": "P312", "property": "phonon spectrum", "method": {"name": "harmonic phonons by finite displacements in r²SCAN+U", "program": "Our DFT code for the forces and phonopy 4.13 for the interpolation, with our own scripts for the force constants and sums", "known_error": "In our tests of r²SCAN, 11 of 136 crystals with a measured structure had an imaginary mode, and in 7 crystals whose lowest mode was at 20i to 73i cm⁻¹, VASP's lay within 9 cm⁻¹ of it."}, "notes": ["The force constants are from frozen waves at 6 distinct wavevectors, on a superlattice that is at least 10 Å across. The softest waves were calculated again with more k-points.", "Its magnetic state has less symmetry than its space group, as has any distortion that comes with it, which can split modes, and where it makes two kinds of one named point, the softer is listed.", "The zone's boundary is listed only where a wave doubles the cell.", "The forces are those of its calculated ferrimagnetic order at 0 K.", "The dispersion's lines are in the reciprocal axes of the conventional cell, and run from Γ up to the wave that doubles the primitive cell. A point with * is interpolated, which is least sure for the lowest branches, and can make a real mode imaginary. The moments make some equivalent directions unlike. Each line is only one of those, and its indices don't say which. Without the LO–TO splitting, its longitudinal modes may be too low at ζ = 0, and any interpolated point is less sure.", "A negative frequency is an imaginary one.", "The remaining notes are on the crystal's structure and ground state.", "r²SCAN+U can choose the wrong magnetic order, or give one to a crystal that really has none."], "caution": "Some of these results are doubtful; see the notes after them.", "structure": {"cell": {"a": 5.099, "c": 5.702}, "sites": [["Ba", "1a", 0, 0, 0], ["Mn", "1d", "1/3", "2/3", 0.5], ["Ru", "1f", "2/3", "1/3", 0.5], ["O", "6l", 0.0029, 0.3945, 0.6874]], "relaxed_in": "r²SCAN+U (U = 1.7 eV on Mn)", "starting_structure": "a calculated one from the Alexandria database"}, "values": {"has_imaginary_modes": true, "most_imaginary_frequency_cm-1": -43, "most_imaginary_at": "M", "highest_frequency_cm-1": 713, "optical_frequencies_at_gamma_cm-1": [88, 94, 105, 174, 197, 210, 238, 252, 259, 295, 339, 370, 442, 475, 487, 493, 505, 507, 534, 599, 618, 639, 644, 709], "frequencies_at_zone_boundary_cm-1": {"M": [-43, 61, 79, 97, 115, 127, 155, 197, 218, 221, 252, 271, 287, 345, 355, 463, 475, 489, 517, 535, 546, 569, 575, 610, 647, 651, 684], "L": [-18, 60, 78, 98, 124, 134, 163, 192, 218, 219, 251, 266, 290, 349, 359, 463, 473, 499, 521, 546, 553, 566, 587, 610, 628, 655, 666], "A": [58, 61, 70, 75, 98, 124, 169, 200, 202, 248, 248, 261, 299, 345, 371, 455, 477, 493, 499, 507, 519, 535, 605, 617, 623, 681, 685]}, "dispersion_cm-1": {"(ζ, 0, 0)": {"ζ = 0": [0, 0, 0, 88, 94, 105, 174, 197, 210, 238, 252, 259, 295, 339, 370, 442, 475, 487, 493, 505, 507, 534, 599, 618, 639, 644, 709], "ζ = 1/4*": [31, 62, 75, 83, 99, 128, 177, 193, 215, 233, 246, 270, 291, 340, 365, 452, 469, 489, 504, 528, 532, 540, 590, 618, 630, 650, 709], "ζ = 1/2": [46, 57, 76, 101, 117, 141, 176, 207, 224, 238, 249, 261, 277, 341, 362, 439, 479, 503, 513, 535, 558, 570, 582, 609, 627, 651, 706]}, "(ζ, ζ, 0)": {"ζ = 0": [0, 0, 0, 88, 94, 105, 174, 197, 210, 238, 252, 259, 295, 339, 370, 442, 475, 487, 493, 505, 507, 534, 599, 618, 639, 644, 709], "ζ = 1/3*": [59, 71, 102, 109, 120, 121, 186, 210, 214, 236, 244, 249, 295, 333, 362, 439, 481, 505, 518, 536, 545, 565, 586, 613, 633, 658, 697], "ζ = 1/2": [46, 57, 76, 101, 117, 141, 176, 207, 224, 238, 249, 261, 277, 341, 362, 439, 479, 503, 513, 535, 558, 570, 582, 609, 627, 651, 706]}, "(0, 0, ζ)": {"ζ = 0": [0, 0, 0, 88, 94, 105, 174, 197, 210, 238, 252, 259, 295, 339, 370, 442, 475, 487, 493, 505, 507, 534, 599, 618, 639, 644, 709], "ζ = 1/4*": [35, 37, 68, 83, 88, 116, 171, 198, 206, 241, 256, 257, 297, 342, 370, 448, 476, 490, 496, 506, 512, 535, 601, 618, 630, 658, 703], "ζ = 1/2": [58, 61, 70, 75, 98, 124, 169, 200, 202, 248, 248, 261, 299, 345, 371, 455, 477, 493, 499, 507, 519, 535, 605, 617, 623, 681, 685]}}, "density_of_states": {"bin_width_cm-1": 40, "percent_of_modes": [1, 9, 8, 3, 7, 8, 8, 4, 4, 3, 1, 5, 9, 9, 5, 8, 4, 3], "percent_imaginary": 0.1}, "mean_frequency_cm-1": null, "zero_point_energy_meV_per_atom": null, "vibrational_entropy_J_per_K_mol_atoms": null, "isochoric_heat_capacity_J_per_K_mol_atoms": null}, "ground_state": {"method": "r²SCAN+U", "program": "our DFT code", "energy_above_hull_meV_per_atom": 14, "magnetic_order": "ferrimagnetic", "kind_of_order_is_decided_in_this_method": false}, "notes_on_the_results": {"notes": ["With so small a gap the electrons are smeared by 0.15 eV, as a metal's are, which can put some of them across it.", "The band gap in r²SCAN+U is too small for Born charges, so the LO–TO splitting is left out near Γ, and the top of each band of modes may be too low. So may the highest frequency, and any gap between the bands may be too wide or not be real.", "There are imaginary modes at 2 of the 6 wavevectors that were calculated. The lowest calculated mode is 43i cm⁻¹ at M. It has 40% of its kinetic energy on Ru, 31% on Mn and 28% on O. Mn moves furthest. So the crystal would distort at 0 K, unless zero-point motion prevents it. Heat can make such a structure stable, which harmonic phonons can't show.", "The sums over the modes don't count as values, since they need every mode to be real. With every imaginary mode, which is 0.1% of all, taken as a real one of the same size, the sums over the zone give a mean frequency of 355 cm⁻¹, a zero-point energy of 66.0 meV per atom, and at 298 K an entropy of 21.1 and a heat capacity of 19.0 J/(K·mol of atoms). The lowest gap in the spectrum runs from 301 to 333 cm⁻¹.", "The remaining notes are on the crystal's structure and ground state.", "The magnetic order is undecided, since the lowest states are too close to rank with confidence.", "A distortion to a lower symmetry strains the crystal by up to 1.8% and shifts atoms by up to 0.05 Å, which is averaged out in the structure that is given.", "The crystal has moments on Ru, which has no U, and in our tests on such compounds so narrow a gap in r²SCAN+U was typically a seventh of HSE06's.", "The ground state leaves out spin–orbit coupling, which is strong on Ru, and can change or remove the moments, and with them the order and any gap."]}, "run_times": {"this_property": ["Our DFT code, r²SCAN+U single point, 185 runs (spin-polarised): from 16 s (9 atoms, 480 k-points) to 5.8 min (18 atoms, 576 k-points) on 16 vCPUs, summing to 4.2 h.", "phonopy, phonon spectrum and thermal properties from given force constants (9 atoms): 2 s on 4 vCPUs (AMD EPYC).", "phonopy, phonon density of states from given force constants (9 atoms): 1 s on 4 vCPUs (AMD EPYC).", "phonopy, phonon dispersion from given force constants (9 atoms): 1 s on 4 vCPUs (AMD EPYC).", "Together these used 67 vCPU-hours."]}}